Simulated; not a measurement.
{"step": "CH3CH2OH* → CH3CH2O* + H*", "covered_by": "(EtCp)*, 3 in the cell, or 1.9 a nm²", "abbreviations": {"EtCp": "ethylcyclopentadienyl, C7H9"}, "face": "Ru(0001)", "about": "Part of a network of reactions for the thermal atomic layer deposition of Ru on itself. The slab was cut from the crystal at rev-vdW-DF2's lattice (a = 2.711, c = 4.276 Å), and is 6.4 Å thick, with its lowest 50% of atoms held. In rev-vdW-DF2's tests of this slab with Cl, CO and an adatom, a finer k-mesh than the energies' moved an energy of adsorption by up to 0.01 eV (0.5%), a wider cell (where the site was the same) by 0.01 eV (0.6%), and more held layers by 0.07 eV (3.3%), where the percentages are of those energies' mean size.", "method": "Plane-wave PAW DFT in our DFT code. rev-vdW-DF2 made the structures and vibrations, from starts that learned potentials proposed, and r²SCAN+rVV10, optB88-vdW and RPBE are single points on those structures. optB88-vdW is close kin to rev-vdW-DF2, so their agreement shows little. RPBE has no dispersion, so it binds large fragments too weakly, to the slab and to each other. A star marks what is adsorbed. Energies are electronic, with no zero-point energy unless they say so. PET-MAD ran with D3 dispersion. The slab is Ru100, with its lowest 50 atoms held, in a cell of 1.59 nm² by 25 Å, with a dipole correction. Its k-mesh is 2×2 shifted for structures and 3×3 shifted for energies, which are extrapolated from a Gaussian smearing of 0.2 eV. Each energy had a search for lower electronic states. rev-vdW-DF2's also tested for a magnet, and the other methods have spin only where it found one. In a bond or a structure the slab's atoms are marked (s) and the layer's (l), and z is from the slab's highest atom under the layer alone. Atoms count as bonded within 1.22 times the sum of their covalent radii plus 0.1 Å, and hollows of different stacking aren't told apart. Wavenumbers are with the slab held still, so by the reduced mass the stretch of a bond to one of its atoms is too low, by up to about half where that atom is much the lighter. The layer is held still too, so the stretch of a heavy atom's bond to one of its light atoms can be several times too low. The layer's copies are spectators, and whatever the equation names is added to them. Every structure has that same count, which stay whole on the slab but are arranged anew, and its energy is taken against the layer alone, as its own search arranged it, which needn't be the lowest way. What is added can squeeze the spectators into the rest of a small cell, which can cost more than on a wide face at this coverage. Only a metal atom that is added, bare or in a complex, may bond to spectators, and not if one of its ligands is their like. Any other bond to one counts as another species, and so as another step. Whether such a layer would form, or last at a process's temperature, isn't tested here. Each reactant and product is at its lowest found, in a cell of its own with the whole layer.", "the_layer_alone_in_rev-vdW-DF2": {"copies_by_their_bonds": {"C to 1 Ru (×4); C to 2 Ru": 2, "C to 1 Ru (×5)": 1}}, "search": "The learned potential PET-MAD began 18 scans and 40 guesses with the bonds half made, tried tops in 64 further arrangements of the spectators, and refined the lowest. DFT tried 3 of its lowest paths, and a lower one may exist. Moves between sites, of the spectators too, are taken to be faster than the step.", "known_errors": ["Against 15 barriers of small molecules on Ru, Rh, Ir and NiAl, derived from measurements (three are those of functionals that match molecular beams, one of them RPBE), the mean absolute error was 0.41 eV (46% of the mean size) in rev-vdW-DF2, 0.50 (55%) in r²SCAN+rVV10, 0.35 (39%) in optB88-vdW and 0.16 (18%) in RPBE. On average rev-vdW-DF2 put the 7 from the gas 0.56 eV (77%) too low, the 5 splittings on the surface 0.29 eV (31%) too low and the 3 recombinations 0.28 eV (22%) too high. In rev-vdW-DF2, 29 differences between them of over 0.2 eV (0.87 on average) were 58% off, and 86% had the right sign. So rev-vdW-DF2 missed our pass mark (0.2 eV and 25%, with differences under 50% off and 85% right in sign). RPBE met it. Trends between faces are barely tested. No measured case had a halogen, a precursor or a large ligand, or was on Mo or a silicide.", "That check is of clean faces. Among spectators only two values were checked, water's binding among O on Ru and CO's barrier to burning among O on Rh (with 0.44 of a layer, against the measured 0.5), and the mean absolute error was 0.18 eV (20% of the mean size) in rev-vdW-DF2, 0.33 (37%) in r²SCAN+rVV10, 0.18 (21%) in optB88-vdW and 0.27 (30%) in RPBE. These are too few for a pass.", "A lower arrangement may exist. A fragment that is no step's reactant has seldom had such a start.", "Of 161 random states and tops on covered faces, a search twice as long from another seed found one lower by over 0.1 eV for 29 (18%), by 1.12 eV at most, and only a higher one for 25. It found one for 1 of the 2 that had none.", "In 14 random cases with no spin in the narrower cells, VASP's r²SCAN+rVV10 gave the saddles' heights over their two ends within 0.008 eV of this program's on average (1.0% of their mean size), and 0.04 eV at worst."], "outcome": "The top is a saddle that was converged on DFT's forces, with a negative curvature along its mode. DFT relaxations from its two sides gave the structures before and after it. Those could stop at 0.05 eV/Å, so either may be a shelf and no true minimum.", "top_above_the_reactants_eV": {"covered": {"rev-vdW-DF2": 0.6, "r²SCAN+rVV10": 0.7, "optB88-vdW": 0.62, "RPBE": 0.44, "range": "0.26 eV, 44% of their mean size (0.10 eV without RPBE)"}, "clean": {"rev-vdW-DF2": 0.72, "r²SCAN+rVV10": 0.77, "optB88-vdW": 0.77, "RPBE": 0.85}}, "top_above_the_free_molecule_eV": {"covered": {"rev-vdW-DF2": -0.06, "r²SCAN+rVV10": -0.14, "optB88-vdW": -0.13, "RPBE": 1.03, "range": "1.17 eV, 344% of their mean size (0.08 eV without RPBE)", "signs": "differ, but only by RPBE's"}, "clean": {"rev-vdW-DF2": -0.12, "r²SCAN+rVV10": -0.25, "optB88-vdW": -0.11, "RPBE": 0.83}}, "top_above_the_products_eV": {"covered": {"rev-vdW-DF2": 1.36, "r²SCAN+rVV10": 1.49, "optB88-vdW": 1.36, "RPBE": 1.32, "range": "0.17 eV, 12% of their mean size (0.13 eV without RPBE)"}, "clean": {"rev-vdW-DF2": 1.47, "r²SCAN+rVV10": 1.6, "optB88-vdW": 1.47, "RPBE": 1.39}}, "reaction_energy_eV": {"covered": {"rev-vdW-DF2": -0.76, "r²SCAN+rVV10": -0.79, "optB88-vdW": -0.74, "RPBE": -0.88, "range": "0.14 eV, 18% of their mean size (0.05 eV without RPBE)", "signs": "agree"}, "clean": {"rev-vdW-DF2": -0.75, "r²SCAN+rVV10": -0.83, "optB88-vdW": -0.7, "RPBE": -0.54}}, "rise_of_the_top_from_the_clean_face_eV": {"rev-vdW-DF2": 0.06, "r²SCAN+rVV10": 0.1, "optB88-vdW": -0.02, "RPBE": 0.2, "range": "0.22 eV, of values near zero (0.12 eV without RPBE)", "signs": "too near zero to tell"}, "rates": {"about": "By transition-state theory, at kT/h over the highest in free energy of the top and the two sides, with no tunnelling, diffusion or count of equivalent paths. Where two fragments meet, a constant is per site, and is to be multiplied by both coverages. The adsorbate's atoms vibrate harmonically on a rigid slab, with imaginary modes and those under 50 cm⁻¹ raised to that, which understates the entropy of what is loosely bound. They leave out the layer's own vibrations and the entropy of its arrangements.", "°C": [200, 300, 400], "forward": {"rev-vdW-DF2_zero_point_change_to_the_top_eV": -0.23, "rev-vdW-DF2_prefactor_over_the_top_at_300_°C_per_s": "7.4e+12", "log10_rate_constant_per_s": {"rev-vdW-DF2": [8.9, 9.6, 10.2], "r²SCAN+rVV10": [7.8, 8.8, 9.4], "optB88-vdW": [8.6, 9.4, 10.0], "RPBE": [10.5, 11.0, 11.4], "range": [2.7, 2.2, 2.0], "range_without_RPBE": [1.1, 0.8, 0.8]}}, "backward": {"rev-vdW-DF2_zero_point_change_to_the_top_eV": -0.11, "rev-vdW-DF2_prefactor_over_the_top_at_300_°C_per_s": "1.4e+13", "log10_rate_constant_per_s": {"rev-vdW-DF2": [-0.3, 2.1, 3.8], "r²SCAN+rVV10": [-1.7, 1.0, 2.8], "optB88-vdW": [-0.3, 2.1, 3.8], "RPBE": [0.1, 2.5, 4.1], "range": [1.8, 1.5, 1.3], "range_without_RPBE": [1.4, 1.1, 1.0]}}, "from_the_gas": {"about": "Of an ideal gas that is trapped at every collision, and then either leaves or takes this step, on 15 sites a nm². It assumes a free way to where the path begins, which may be a ready hole in the layer, so the real chance may be orders of magnitude lower.", "collisions_per_site_and_s_at_10_Pa": [12000.0, 11000.0, 10000.0], "log10_chance_per_collision_if_the_way_in_is_free": {"rev-vdW-DF2": [-1.5, -1.8, -2.0], "r²SCAN+rVV10": [-0.7, -1.1, -1.4], "optB88-vdW": [-0.8, -1.2, -1.5], "RPBE": [-13.0, -11.4, -10.1], "range": [12.3, 10.3, 8.7], "range_without_RPBE": [0.8, 0.7, 0.6]}}}, "in_rev-vdW-DF2": {"apart": {"CH3CH2OH*": "no bond to the slab", "CH3CH2O*": "O to 3 Ru", "H*": "H to 3 Ru"}, "along_the_path": {"before": {"eV_against_the_top_on_the_structures_mesh": -0.5, "parting_O8–H9_Å": 0.99, "bonded": "no bond to the slab"}, "top": {"eV_against_the_top_on_the_structures_mesh": 0.0, "parting_O8–H9_Å": 1.4, "bonded": "O to 1 Ru; H to 1 Ru"}, "after": {"eV_against_the_top_on_the_structures_mesh": -0.82, "parting_O8–H9_Å": 3.25, "bonded": "O to 1 Ru; H to 3 Ru"}}, "at_the_top": {"bonds_to_the_slab_Å": {"O8–Ru(s)": [2.17], "H9–Ru(s)": [1.94]}, "own_bonds_Å": {"C1–H2": 1.1, "C1–H3": 1.1, "C1–H4": 1.11, "C1–C5": 1.52, "C5–H6": 1.12, "C5–H7": 1.11, "C5–O8": 1.42}, "bader_charge_e": -0.4, "bader_charges_e": {"C1": 0.02, "H2": -0.01, "H3": -0.0, "H4": -0.0, "C5": 0.51, "H6": -0.03, "H7": -0.01, "O8": -0.98, "H9": 0.11}, "work_function_eV": {"the_layer_alone": 3.76, "with_it": 3.66}, "wavenumbers_cm-1": "1147i 57 74 120 145 207 253 330 424 616 771 841 866 1018 1072 1113 1231 1315 1339 1406 1412 1431 2661 2865 2876 2959 2995", "to_the_nearest_spectators_Å": ["H6–H(l) 2.27", "O8–H(l) 2.54", "H9–H(l) 2.86"], "structure_Å": "C1 0.00 0.00 3.35; H2 -0.88 0.24 3.97; H3 0.90 0.13 3.97; H4 0.04 0.72 2.51; C5 -0.09 -1.42 2.81; H6 -1.02 -1.51 2.20; H7 -0.17 -2.15 3.64; O8 1.05 -1.74 2.03; H9 0.86 -2.88 1.24; Ru(s) 1.03 -1.28 -0.09; Ru(s) -0.28 -3.65 -0.13; H(l) -2.62 -3.09 2.54; H(l) 3.52 -2.17 2.47; H(l) 2.66 -4.56 2.69"}}, "notes": ["CH3CH2OH* is bound differently on the clean face (O to 1 Ru), so the two faces' values are of unlike states.", "Some of the clean face's values are from a cell of another width.", "In RPBE the reactant lies above the free molecule at this structure, so barriers and rates from that state mean little there."], "doubts": ["The barrier to getting through the layer from the gas has no estimate here, and may be what limits this step."], "run_times": ["a search for a fragment's layers with the learned potential PET-MAD (244 atoms): 4,527 s on 16 vCPUs (AMD EPYC).", "anneals by molecular dynamics, and relaxations with a learned potential, and not DFT (148 atoms): 138 s on one shared H100.", "relaxations with a learned potential, and not DFT (148 atoms): 2 s on one shared H100.", "rev-vdW-DF2 relaxation of a slab in our DFT code, 4 runs (148 atoms): 525 to 856 s each on 16 vCPUs (AMD EPYC).", "rev-vdW-DF2 single point on a slab in our DFT code, with a search for lower electronic states, 4 runs (148 to 157 atoms): 71 to 966 s each on 16 vCPUs (AMD EPYC).", "a search for a fragment's poses with the learned potential PET-MAD (109 atoms): 677 s on 16 vCPUs (AMD EPYC).", "a search for a step's saddles with the learned potential PET-MAD, 2 runs (109 to 157 atoms): 717 to 1,188 s each on 16 vCPUs (AMD EPYC).", "a search for a fragment's poses among spectators with the learned potential PET-MAD (157 atoms): 765 s on 16 vCPUs (AMD EPYC).", "rev-vdW-DF2 search for a saddle and its ends in our DFT code, with the learned potential PET-MAD choosing the steps (157 atoms): 2,040 s on 16 vCPUs (AMD EPYC).", "r²SCAN+rVV10 single point on a slab in our DFT code, with a search for lower electronic states, 2 runs (148 to 157 atoms): 371 to 699 s each on 16 vCPUs (AMD EPYC, Intel Xeon).", "optB88-vdW single point on a slab in our DFT code, with a search for lower electronic states, 2 runs (148 to 157 atoms): 120 to 160 s each on 16 vCPUs (AMD EPYC).", "RPBE single point on a slab in our DFT code, with a search for lower electronic states, 2 runs (148 to 157 atoms): 97 to 230 s each on 16 vCPUs (AMD EPYC, Intel Xeon).", "rev-vdW-DF2 force constants of an adsorbate by finite differences in our DFT code, 2 runs (157 atoms): 2,354 to 3,358 s each on 16 vCPUs (Intel Xeon)."]}